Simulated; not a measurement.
{"title": "H• breaking the Si–O back bond of (*O)₂SiF₂, from the O side, on α-quartz SiO₂(0001) with 9.7 F per nm²", "sort": "a radical's attack on a back bond", "process": "chemical etching, by neutral molecules or atoms in a vacuum, with no ions, light or solvent", "equation": "(*O)₂SiF₂ + H(g) → (*O)SiF₂• + *OH", "notation": "A star marks an atom that is bound to the rest of the solid, a dot a dangling bond, and (g) one molecule or atom in the gas.", "surface": "α-quartz SiO₂(0001) with 9.7 F per nm².", "molecules": ["H, hydrogen atom"], "series": [{"series": "A radical breaks one of a surface atom's bonds (the surface: α-quartz SiO₂(0001) with 9.7 F per nm²; the site: 1; the bond: to *O (a back bond); the atom's end groups: F₂; the atom's bonds to the solid: 2; the atom that the radical attacks: its neighbour)", "what_changes": "the etchant", "here": "H"}, {"series": "A radical breaks one of a surface atom's bonds (the etchant: H; the surface: α-quartz SiO₂(0001) with 9.7 F per nm²; the site: 1; the bond: to *O (a back bond); the atom's end groups: F₂; the atom's bonds to the solid: 2)", "what_changes": "the atom that the radical attacks", "here": "its neighbour"}, {"series": "A radical breaks one of a surface atom's bonds (the etchant: H; the atom's end groups: F₂; the atom's bonds to the solid: 2; the atom that the radical attacks: its neighbour; the kind of bond: one to the solid)", "what_changes": "the surface and its site", "here": "α-quartz SiO₂(0001) with 9.7 F per nm²; site 1; (*O)₂SiF₂; bond to *O (a back bond)"}, {"series": "A radical breaks one of a surface atom's bonds (the etchant: H; the surface: α-quartz SiO₂(0001) with 9.7 F per nm²; the site: 1; the atom's end groups at first: F₂; the atom that the radical attacks: its neighbour; the kind of bond: one to the solid; the earlier steps' gas: HF)", "what_changes": "the number of earlier steps on that atom", "here": "0, (*O)₂SiF₂, bond to *O (a back bond)"}], "method": {"slab": "The slab was cut from the bulk crystal, with five planes of Si. Its lowest layers are held at the bulk's places, and their cut bonds are capped with OH. Its top was annealed with the learned potential PET-MAD-S 1.6, and r²SCAN+rVV10 then chose among several forms. For this record DFT relaxed all but the 56 held atoms of the slab's 133 (Si₃₅H₁₄O₇₀F₁₄), in a periodic cell of 12.88 by 12.88 Å at 120° (1.44 nm²) that is 25 Å high. The cell's sides and the held atoms' places were set beforehand, with our DFT code, another plane-wave PAW code.", "dft": "Plane-wave PAW DFT in VASP 6.6.1, with a cutoff of 500 eV, the Γ point alone, Gaussian smearing of 0.01 eV and a dipole correction. Each gas is one molecule in a box, at the same cutoff. The PAW datasets are VASP's F_GW_new, H_GW, O_GW_new and Si, whose projectors are applied in real space on slabs. Structures were converged on r²SCAN+rVV10's own forces, to 0.03 eV/Å unless a doubt says otherwise, by our optimiser, in which a learned potential only chooses the next point. Each energy is then a single point from a fresh start, with its total moment held at a whole number. Where a closed shell on a slab had orbitals that polarise easily, or a narrow gap, a start with opposed moments was tried too, and a triplet if that won, if the gap was narrow or, in r²SCAN+rVV10, if one atom had filled and empty levels close together. A molecule with a small gap was tried at other total moments. Other methods began from r²SCAN+rVV10's moments, and on a slab kept an open shell's total. The lowest state is given, and that search can miss a lower one. The values in HSE06-D3(BJ), rev-vdW-DF2 and RPBE are such single points on r²SCAN+rVV10's structures, and not those methods' own minima or saddles. RPBE has no dispersion term, so can put a state that dispersion binds, as it does a large adsorbed molecule, far too high. Short launches in RPBE start each run, seed its spins, and print the charges of r²SCAN+rVV10's orbitals, which they then hold still. Their energies and forces, of which VASP can warn, aren't used. HSE06's exact exchange is on VASP's coarser grid (PRECFOCK = Fast), which by an estimate puts about 1% of such cases off by 0.02 to 0.05 eV, or over 10% of a small value.", "search": "Paths were searched with the potential PET-MAD (PET-MAD-S 1.6, learned from r²SCAN without spin), with D3(BJ) added. From 2 choices of reacting atoms it relaxed 103 poses with the bonds half made, tried to climb from 10 of them to saddles, and drove the bonds from 10 other starts, and found 5 paths, repeats included. 2 of the lowest paths were then tried in DFT. A path, or another reaction altogether, may exist. Beside those counts, a second search from 23 new starts, with another learned potential, offered DFT two further paths. Paths that begin after some other reaction were refused. Products with no other broken bond were also sought from every side of the bond. In a further try DFT led the etchant to the bond along 5 open lines, which PET-MAD had helped to choose. On a line, one of the etchant's atoms was held near points 0.2 Å apart while the rest relaxed roughly, and was then let go. Saddles were sought freely from the humps of any line that ended as asked. Of 5 starts, none gave the step's new bonds with no other change, and none took the etchant to another atom or bond. DFT then repeated 1 refused start, from this try or the earlier searches, with the same step at any atom that is equivalent by symmetry now counting. That gave no whole path that could be used.", "zero_point_terms": "They are harmonic, from the vibrations of 7 atoms at and around the reacting bonds, with all the others held. DFT's are from central differences of 0.03 Å, which soften the turning of an X–H, so that a free H₂'s or HF's reads up to about 200i cm⁻¹. "}, "known_errors": ["For five abstractions of H from silanes and germane by H or Br atoms in the gas, whose measured activation energies are 0.03 to 0.22 eV, r²SCAN+rVV10 and HSE06-D3(BJ) gave no barrier, and CCSD(T) on r²SCAN+rVV10's paths was 67% too low, so all missed our mark. The highest step of one atom's removal didn't predict the measured activation energies of eight whole etches of Si and SiO₂, and missed our mark. Three of those, all by halogens or their atoms, had a stage for which no path to a stable product was found, and the other five were off by 0.8 eV on average (about 80%). These checks, and any counts of repeated searches, are from calculations in our DFT code, another code. The quickest 26 of 28 steps that were searched afresh in both codes had the same sort of outcome, though in one a search found only a part of the path. Their r²SCAN+rVV10 barriers and other energies differed by a mean 0.018 eV (under 2%), and by at most 0.05 eV but for two reaction energies (0.13 and 0.28 eV), whose searches probably found different products. The other 2 weren't compared.", "In a random 44 steps with a whole barrier, a harder search from another seed moved that by a mean 0.04 eV (3%), and lowered no highest saddle by over 0.05 eV, but in two it found only a barrier 0.3 or 0.5 eV (5 or 48%) higher. Of eight with a partial or stray path, it lowered one by 1.05 eV (75% of those barriers' mean). Of 11 with no barrier, it gave a saddle in one. ", "Energies are electronic ones, extrapolated to no smearing, with no zero-point, thermal or entropy terms and no spin–orbit coupling. They hold for this slab and coverage, and the slab's size wasn't varied for this case.", "So the lack of a path doesn't show that this step is hard."], "doubts": ["Semilocal DFT spreads an unpaired electron too widely, which usually lowers a radical's barriers, and can remove them."], "reacting_bonds": {"mechanism_searched": "The radical binds to O, and the bond parts. An attack on the bond's other atom is another step.", "where_the_product's_search_began": "directly", "bonds_to_form": ["O77–H134"], "bonds_to_break": ["Si85–O77"]}, "outcome": "No path for this step was found, so the barrier is unknown. The search ended thus: “The search hadn't ended after 329 DFT calculations.” The product is the lowest that a separate search with the potential found, relaxed by DFT.", "values": [{"quantity": "barrier", "definition": "No path was found.", "eV": null}, {"quantity": "adsorption energy", "definition": "The energy of the adsorbed complex less that of the reactants apart. It's negative where the gas binds, before it reacts. Only places near the reacting sites were searched.", "eV": {"r²SCAN+rVV10": -0.07, "HSE06-D3(BJ)": -0.02, "rev-vdW-DF2": -0.06, "RPBE": 0.07}, "agreement": "The slab's 3 methods with dispersion agree on the sign, and span 0.05 eV. RPBE, without dispersion, has the opposite sign to r²SCAN+rVV10.", "zero_point_term_to_add_eV": {"r²SCAN+rVV10": 0.03}}, {"quantity": "reaction energy", "definition": "The energy of the surface after the step less that of the reactants apart. It's negative where the step releases energy.", "eV": {"r²SCAN+rVV10": 0.59, "HSE06-D3(BJ)": 0.64, "rev-vdW-DF2": 0.4, "RPBE": 0.53}, "agreement": "The slab's 3 methods with dispersion agree on the sign, and span 0.24 eV, or 41% of r²SCAN+rVV10's value. RPBE, without dispersion, has the same sign as r²SCAN+rVV10.", "zero_point_term_to_add_eV": {"r²SCAN+rVV10": 0.23}}], "states": {"about": "All of these are r²SCAN+rVV10's, unless a key names another method. An atom's number is its place in the cell, and a bonded neighbour is any atom within about 1.3 times the sum of the covalent radii, which at a saddle can be a mere contact. Energies count from the surface before the step, with any arriving gas far away. Stiff vibrations are the harmonic ones above 1300 cm⁻¹, of the atoms around the reacting bonds alone. An atom's moment is that within its Voronoi cell. A slab's gap and edges are those of the whole thin slab at its k-points, surface states and underside included, so they aren't the material's own. The dipole is the whole cell's, and is positive where its positive end is on top. Bader's charges are from VASP's smooth valence density, in basins that critic2 found, and in tests lay up to 0.23 e from those of our DFT code (about 6% of Si's, and 10% of H's). ", "in_order": [{"state": "the surface before the step", "is": "a minimum", "lengths_Å": {"Si85–O77": 1.61}, "bonded_neighbours_Å": {"O77": "Si85 1.61, Si70 1.61", "Si85": "F120 1.56, F133 1.57, O78 1.60, O77 1.61"}, "bader_charges_e": {"O77": -1.62, "Si85": 3.27}, "gap_eV": {"r²SCAN+rVV10": 6.57, "HSE06-D3(BJ)": 7.75}, "band_edges_from_the_vacuum_eV": {"r²SCAN+rVV10": {"highest_filled": -9.36, "lowest_empty": -2.79}, "HSE06-D3(BJ)": {"highest_filled": -10.33, "lowest_empty": -2.58}}, "dipole_e_Å": -0.83, "angles_deg": {"Si85–O77–Si70": 139}}, {"state": "the arriving gas", "is": "an atom of H", "bonded_neighbours_Å": {"H134": "none"}, "bader_charges_e": {"H134": 0.0}, "moments_muB": {"molecule": 1.0, "H134": 1.0}}, {"state": "the adsorbed complex", "is": "a minimum off the path, the lowest that was found with the gas whole, which may lie at another site", "energy_eV": -0.07, "lengths_Å": {"H134–Si85": 3.25, "H134–F129": 2.9}, "bonded_neighbours_Å": {"Si85": "F120 1.56, F133 1.57, O78 1.60, O77 1.61", "F129": "Si88 1.58", "H134": "none"}, "bader_charges_e": {"Si85": 3.27, "F129": -0.84, "H134": 0.02}, "moments_muB": {"cell": 1.0, "H134": 0.96}, "gap_eV": {"r²SCAN+rVV10": 5.22, "HSE06-D3(BJ)": 6.31}, "dipole_e_Å": -0.81}, {"state": "the surface after the step", "is": "a minimum", "energy_eV": 0.59, "lengths_Å": {"O77–H134": 0.97, "Si85–O77": 3.11}, "stiff_vibrations_per_cm": [3743], "bonded_neighbours_Å": {"O77": "H134 0.97, Si70 1.61", "Si85": "F133 1.59, F120 1.60, O78 1.61", "H134": "O77 0.97"}, "bader_charges_e": {"O77": -1.48, "Si85": 2.51, "H134": 0.68}, "moments_muB": {"cell": 1.0, "Si85": 0.74}, "gap_eV": {"r²SCAN+rVV10": 3.01, "HSE06-D3(BJ)": 3.69}, "band_edges_from_the_vacuum_eV": {"r²SCAN+rVV10": {"highest_filled": -6.98, "lowest_empty": -3.97}, "HSE06-D3(BJ)": {"highest_filled": -7.54, "lowest_empty": -3.85}}, "dipole_e_Å": -0.59}]}, "structures": {"about": "Positions in Å of the reacting groups and the atoms that hold them, with the vacuum along +z. The minima and saddles are r²SCAN+rVV10's. The slab is periodic in its plane, so two bonded atoms may be printed a cell apart.", "the surface before the step": "Si70 -6.01 8.94 12.48; O77 -5.03 10.07 13.09; O78 -2.71 11.11 13.69; Si85 -3.91 10.21 14.24; F120 -4.54 10.84 15.53; F133 -3.34 8.80 14.63", "the surface after the step": "Si70 -6.03 8.99 12.47; O77 -5.10 10.20 12.98; O78 -2.55 11.14 13.74; Si85 -2.88 10.44 15.15; F120 -4.39 10.79 15.56; F133 -2.85 8.87 14.93; H134 -5.32 10.61 13.83"}, "notes_on_the_results": {"doubts": ["Its highest filled level lies at its back."]}, "run_times": ["search for the step's paths with the learned potential PET-MAD and D3(BJ) (134 atoms): 2,046 s on 16 vCPUs (AMD EPYC).", "starts for a second search with the learned potential PET-MAD and D3(BJ) (134 atoms): 356 s on 8 vCPUs (AMD EPYC).", "searches for saddles and their ends with a learned potential, and not DFT (134 atoms): 26 s on one shared H100.", "single points on a second search's paths with the learned potential PET-MAD and D3(BJ) (134 atoms): 77 s on 4 vCPUs (AMD EPYC).", "r²SCAN+rVV10 relaxation in VASP, with the learned potential PET-MAD choosing the steps, 5 runs (133 to 134 atoms): 576 to 9,277 s each on 32 vCPUs (AMD EPYC).", "r²SCAN+rVV10 single point in VASP, after a rough start in RPBE, 5 runs (133 to 134 atoms): 344 to 542 s each on 32 vCPUs (AMD EPYC, Intel Xeon).", "r²SCAN+rVV10 relaxation of a molecule in VASP, with the learned potential PET-MAD choosing the steps (1 atoms): 103 s on 8 vCPUs (AMD EPYC).", "r²SCAN+rVV10 single point of a molecule in VASP, after a rough start in RPBE (1 atoms): 146 s on 8 vCPUs (AMD EPYC).", "r²SCAN+rVV10 search for saddles and their ends in VASP, with the learned potential PET-MAD choosing the steps (134 atoms): 86,614 s on 32 vCPUs (Intel Xeon).", "search for the lowest product with the learned potential PET-MAD and D3(BJ) (134 atoms): 476 s on 16 vCPUs (AMD EPYC).", "rev-vdW-DF2 single point of a molecule in VASP, after a rough start in RPBE (1 atoms): 72 s on 8 vCPUs (AMD EPYC).", "RPBE single point of a molecule in VASP, after a rough start in RPBE (1 atoms): 32 s on 8 vCPUs (Intel Xeon).", "HSE06-D3(BJ) single point of a molecule in VASP, after a rough start in RPBE (1 atoms): 55 s on 8 vCPUs (AMD EPYC).", "rev-vdW-DF2 single point in VASP, after a rough start in RPBE, 3 runs (133 to 134 atoms): 326 to 453 s each on 16 vCPUs (AMD EPYC, Intel Xeon).", "RPBE single point in VASP, after a rough start in RPBE, 3 runs (133 to 134 atoms): 242 to 388 s each on 16 vCPUs (AMD EPYC, Intel Xeon).", "HSE06-D3(BJ) single point in VASP, after a rough start in RPBE, 3 runs (133 to 134 atoms): 485 to 1,382 s each on 32 vCPUs (AMD EPYC, Intel Xeon).", "r²SCAN+rVV10 force constants by finite differences in VASP, 3 runs (133 to 134 atoms): 4,851 to 7,905 s each on 32 vCPUs (AMD EPYC).", "r²SCAN+rVV10 force constants by finite differences in VASP (1 atoms): 307 s on 8 vCPUs (AMD EPYC).", "search for open lines to the bond with the learned potential PET-MAD and D3(BJ) (134 atoms): 631 s on 16 vCPUs (AMD EPYC).", "r²SCAN+rVV10 search for a direct attack in VASP, with the learned potential PET-MAD choosing the steps, 6 runs (134 atoms): 4,638 to 7,648 s each on 32 vCPUs (AMD EPYC, Intel Xeon).", "search for an intact product with the learned potential PET-MAD and D3(BJ) (134 atoms): 481 s on 16 vCPUs (AMD EPYC)."]}